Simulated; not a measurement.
{"film": "amorphous InGaZnO₄ of low density (5.24 g/cm³)", "defect": "one H in an oxygen vacancy", "method": "Plane-wave PAW DFT in VASP 6.6.1, with the potentials In_d, Ga_d_GW, Zn, O and H, at 450 eV, in a periodic amorphous cell of about 72 metal atoms, made self-consistent at the one k-point (¼, ¼, ¼). Each run begins with a rough one in PBEsol, which in a charged cell gives a BRMIX warning, as it starts from neutral atoms. Every run is a single point at a structure that r²SCAN relaxed in our DFT code, in a cell that a learned potential had quenched. A defect's structure is a minimum from a search about one site. It needn't be the lowest there, nor its charge the stable one. The cell has one defect for about 100 O, and a uniform background cancels any charge. Its O are matched to the perfect film's by the least movement, which also names any vacant site, and a distance from the defect is from the nearest of that site and its H. r²SCAN and LAK are meta-GGAs, and HSE06 is a screened hybrid. A hyperfine coupling, as ESR or ENDOR sees it, is between the cell's one unpaired electron and a nucleus, with the atoms at rest, scalar relativity and no spin–orbit coupling. It has an isotropic (Fermi contact) part and a dipolar one, and its principal values include both. The core's polarisation is included for O, and left out for the metals. The nuclear g-factors are 5.586 for ¹H, −0.758 for ¹⁷O, 1.231 for ¹¹⁵In, 1.344 for ⁶⁹Ga and 0.350 for ⁶⁷Zn, from PySCF's table. An atom's spin is that within its own sphere, so the atoms' spins add up to less than one, and H's small sphere holds only about 37% of a neutral H atom's. The spread is the share of the atoms over which the spin lies, by the participation ratio of their spins' sizes. The pattern's standard deviation is that in field of all the ESR lines together, resolved splittings included, from the couplings of all the cell's In, Ga and H, taken as those isotopes, over all directions, at a g of 2 and in a much greater field. It isn't one line's width, and where one nucleus gives most of it, ESR may see separate lines. In, Ga and Zn count as bonded to O within 2.65, 2.35 and 2.5 Å, and to H within 2.45, 2.2 and 2.25, and H to O within 1.3.", "film's_making": "The film is modelled by 8 cubic, periodic and stoichiometric cells of 168 atoms, with no surface and no hydrogen of their own. A learned potential cooled each from a melt, at 10 K/ps from 1,900 to 700 K, in a swollen box that it then released, which left it less dense, with wider voids. r²SCAN relaxed the cells to zero pressure, though a cube keeps a shear stress of about 1 GPa, and aged them: it put a vacancy (neutral, and +2) or a proton at each O, or a hydride beside each metal atom, relaxed, undid that and relaxed again, and kept any form that was over 0.04 eV lower with no O–O or metal–metal bond. A wider search can still find lower ones. A sputtered or ALD film isn't made so, and its structure may differ.", "known_errors": "Such a form is almost never the stable one, and many sites have none. Of about 2,100, 99% lay over the mean of the two neighbouring charges in HSE06, and a neutral H atom by 1.7 to 3.2 eV. In eight small radicals in r²SCAN, each element's largest principal values were on average within 3% of those of PySCF with all electrons. In another, whose spin lies in a p orbital of O, r²SCAN's isotropic part there was 50% too large, and HSE06's 4%. At a Zn with spin in its d shell, the core's term that is left out can exceed the isotropic coupling. In six defects' cells in r²SCAN, four k-points moved the largest isotropic coupling by at most 3%, though in three the gap closed, so a larger cell, which wasn't tried, might not hold the electron so. LAK's and HSE06's values are at r²SCAN's structure, and would differ at their own. No second code has repeated a film.", "lab_check": "Against the largest principal values at ten nuclei, of interstitial Zn in ZnSe, H in CaF₂, muonium in MgO and the radicals ZnH, GaO and InO, HSE06's median miss was 5%, with eight within 30%, which passes our bars of 15% and three quarters. r²SCAN's was 5%, and LAK's 6%. But the only Ga and In among them, in GaO and InO, were 46 and 68% too small in HSE06, 30 and 44% in r²SCAN, and 10 and 12% in LAK. We found no measured coupling of a vacancy, or in a film.", "series": "Hyperfine couplings: single H atoms in oxygen vacancies in amorphous InGaZnO₄ of low density (5.24 g/cm³)", "cell": {"name": "cell 5, site 98", "atoms_with_no_defect": "In24 Ga24 Zn24 O96", "side_Å": 13.19, "film's_density_g/cm³": 5.24}, "charge": "0", "hydrogen_is": "H on metal", "metals_about_the_vacant_site_in_the_perfect_film": "InGaZn", "about_this_form": ["This form is a separate and much higher structure, and not the next lower charge's form with one electron fewer."], "electrons": "one more than O²⁻, OH⁻, H⁻ and H₂ need", "spin's_spread": {"r²SCAN": 0.03, "LAK": 0.031, "HSE06": 0.026}, "atom_with_the_most_spin_in_its_sphere": {"r²SCAN": "In 0", "LAK": "In 0", "HSE06": "In 0"}, "nuclei,_which_are_any_H_and_the_atoms_with_the_most_spin_or_contact_density": [{"nucleus": "¹H of atom 167", "neighbours_(and_how_many_O_each_metal_has)": "Zn at 1.68 Å (3 O), Ga at 1.69 Å (4 O); nearest O at 2.33 and 2.41 Å", "spin_in_s,_p_and_d": {"r²SCAN": "0.010 0.000 0.000", "LAK": "0.010 0.000 0.000", "HSE06": "0.008 0.000 0.000"}, "isotropic_coupling_MHz": {"r²SCAN": 39.8, "LAK": 38.2, "HSE06": 31.7}, "principal_values_MHz": {"r²SCAN": [37.8, 38.3, 43.3], "LAK": [36.2, 36.8, 41.6], "HSE06": [29.5, 30.0, 35.7]}}, {"nucleus": "¹¹⁵In of atom 0", "neighbours": "O at 2.07, 2.08 and 2.15 Å; nearest metal Ga at 2.93 Å", "from_the_defect_Å": 1.99, "in_the_perfect_film": "O at 2.06, 2.12, 2.15, 2.18 and 2.33 Å; nearest metal Ga at 2.93 Å", "moved_from_there_Å": 0.62, "spin_in_s,_p_and_d": {"r²SCAN": "0.133 0.121 -0.002", "LAK": "0.142 0.126 -0.006", "HSE06": "0.153 0.119 0.001"}, "isotropic_coupling_MHz": {"r²SCAN": 4131, "LAK": 4306, "HSE06": 4288}, "principal_values_MHz": {"r²SCAN": [4012, 4013, 4368], "LAK": [4183, 4185, 4550], "HSE06": [4162, 4164, 4537]}}, {"nucleus": "¹⁷O of atom 88", "neighbours_(and_how_many_O_each_metal_has)": "Ga at 1.98 Å (5 O), Ga at 2.05 Å (4 O), In at 2.08 Å (3 O)", "from_the_defect_Å": 2.33, "in_the_perfect_film": "Ga at 1.85 Å (4 O), Zn at 1.95 Å (4 O), In at 2.12 Å (5 O)", "moved_from_there_Å": 1.34, "spin_in_s,_p_and_d": {"r²SCAN": "0.002 0.058 0.000", "LAK": "0.003 0.058 0.000", "HSE06": "0.003 0.061 0.000"}, "isotropic_coupling_MHz": {"r²SCAN": -19.1, "HSE06": -18.1}, "principal_values_MHz": {"r²SCAN": [-7.2, -7.9, -42.2], "LAK": [-11.7, -12.1, -43.5], "HSE06": [-5.6, -6.2, -42.6]}}, {"nucleus": "¹⁷O of atom 158", "neighbours_(and_how_many_O_each_metal_has)": "Ga at 1.84 Å (4 O), Zn at 2.05 Å (5 O), In at 2.07 Å (3 O)", "from_the_defect_Å": 3.35, "in_the_perfect_film": "Ga at 1.80 Å (4 O), In at 2.06 Å (5 O), Zn at 2.19 Å (5 O)", "moved_from_there_Å": 0.65, "spin_in_s,_p_and_d": {"r²SCAN": "0.004 0.045 0.000", "LAK": "0.005 0.049 0.000", "HSE06": "0.004 0.043 0.000"}, "isotropic_coupling_MHz": {"r²SCAN": -37.0, "LAK": -41.0, "HSE06": -36.6}, "principal_values_MHz": {"r²SCAN": [-27.6, -28.1, -55.4], "LAK": [-31.7, -32.2, -59.2], "HSE06": [-27.5, -27.8, -54.4]}}, {"nucleus": "⁶⁷Zn of atom 59", "neighbours": "O at 1.96, 2.05, 2.06 and 2.07 Å; nearest metal In at 3.10 Å", "from_the_defect_Å": 2.22, "in_the_perfect_film": "O at 1.99, 1.99, 2.09, 2.09 and 2.29 Å; nearest metal In at 3.16 Å", "moved_from_there_Å": 0.3, "spin_in_s,_p_and_d": {"r²SCAN": "0.006 0.015 0.015", "LAK": "0.004 0.015 0.017", "HSE06": "0.007 0.016 0.012"}, "isotropic_coupling_MHz": {"r²SCAN": 25.6, "LAK": 16.3, "HSE06": 28.6}, "principal_values_MHz": {"r²SCAN": [20.4, 21.1, 35.3], "LAK": [10.7, 11.4, 26.7], "HSE06": [23.8, 24.3, 37.9]}}, {"nucleus": "¹¹⁵In of atom 11", "neighbours": "O at 2.05, 2.10, 2.21, 2.24, 2.25 and 2.50 Å; nearest metal Ga at 3.08 Å", "from_the_defect_Å": 5.94, "in_the_perfect_film": "O at 2.08, 2.15, 2.19, 2.21, 2.22 and 2.54 Å; nearest metal Ga at 3.11 Å", "moved_from_there_Å": 0.11, "spin_in_s,_p_and_d": {"r²SCAN": "0.001 0.000 0.000", "LAK": "0.001 0.000 0.000", "HSE06": "0.001 0.000 0.000"}, "isotropic_coupling_MHz": {"r²SCAN": 35.6, "LAK": 28.0, "HSE06": 31.9}, "principal_values_MHz": {"r²SCAN": [34.8, 35.0, 36.8], "LAK": [27.3, 27.4, 29.2], "HSE06": [31.2, 31.4, 33.2]}}, {"nucleus": "¹¹⁵In of atom 8", "neighbours": "O at 2.05, 2.06, 2.06 and 2.11 Å; nearest metal Zn at 3.15 Å", "from_the_defect_Å": 3.94, "in_the_perfect_film": "O at 2.05, 2.05, 2.09 and 2.10 Å; nearest metal Zn at 3.24 Å", "moved_from_there_Å": 0.17, "spin_in_s,_p_and_d": {"r²SCAN": "0.001 0.000 0.000", "LAK": "0.001 -0.001 0.000", "HSE06": "0.001 0.000 0.000"}, "isotropic_coupling_MHz": {"r²SCAN": 40.8, "LAK": 26.6, "HSE06": 36.2}, "principal_values_MHz": {"r²SCAN": [39.9, 40.6, 41.8], "LAK": [25.7, 26.4, 27.8], "HSE06": [35.4, 36.1, 37.1]}}], "ESR_pattern's_standard_deviation_mT": {"whole": {"r²SCAN": 424.3, "LAK": 442.2, "HSE06": 440.4}, "without_the_nucleus_that_adds_most": {"r²SCAN": 7.7, "LAK": 6.1, "HSE06": 6.8}}, "run_times": ["r²SCAN single point with spin, and hyperfine couplings, in VASP (168 atoms): 1,844 s on 16 vCPUs (AMD EPYC).", "LAK single point with spin, and hyperfine couplings, in VASP (168 atoms): 1,994 s on 16 vCPUs (AMD EPYC).", "HSE06 single point with spin, and hyperfine couplings, in VASP (168 atoms): 3,566 s on 32 vCPUs (Intel Xeon)."]}